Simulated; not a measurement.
{"formula": "Cu4Au2Ga", "space_group": "Cmmm", "property": "Bader charges", "method": {"name": "r²SCAN, with Bader's analysis of the density", "program": "our DFT code", "known_error": "In our tests on over 100 crystals, our DFT code's and VASP's mean charges of an element differed by 0.01 e in the median, and by about 0.3 e at most, in perchlorates, where our DFT code's match a calculation with all the electrons."}, "notes": ["Sites are numbered by element in the order of the structure's list, and are given only where an element's atoms differ by 0.05 e or more.", "A Bader charge is not an oxidation state: in a salt it's usually smaller, and in an alloy it also counts how the atoms share the space.", "Our own script averages the atoms' charges, and gives any maximum of the density on a bond between two like atoms of a non-metal or metalloid to those atoms.", "Electrons between the atoms, as in an electride, count as an atom's unless the density has a maximum there.", "The values leave out spin–orbit coupling."], "values": {"mean_charges_e": {"Cu": 0.13, "Au": -0.5, "Ga": 0.47}, "charges_of_unlike_sites_e": {"Cu1": 0.17, "Cu2": 0.1}, "mean_basin_volumes_Å3": {"Cu": 11.9, "Au": 20.1, "Ga": 12.1}}, "structure": {"cell": {"a": 6.957, "b": 7.988, "c": 3.605}, "sites": [["Cu", "4e", 0.25, 0.25, 0], ["Cu", "4j", 0, 0.2247, 0.5], ["Au", "4h", 0.297, 0, 0.5], ["Ga", "2a", 0, 0, 0]], "relaxed_in": "r²SCAN", "starting_structure": "a calculated one from the Alexandria database"}, "ground_state": {"method": "r²SCAN", "program": "our DFT code", "energy_above_hull_meV_per_atom": 70, "magnetic_order": "none"}, "run_times": {"this_property": ["Our DFT code, r²SCAN single point with Bader charges (7 atoms, 882 k-points): 30 s on 4 vCPUs (AMD EPYC)."]}}